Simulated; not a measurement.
{"formula": "C4H4N2", "space_group": "Pna2_1", "property": "relaxed structure and formation energy", "method": {"name": "r²SCAN+rVV10", "program": "dft", "known_error": "On molecular and organic crystals with hydrogen in our tests, none with a Hubbard U, it put 14 formation energies 0.1 eV per atom below their measured enthalpies, and made volumes 5% too small, on average. Its competing phases and elements may have used any of our builds. Put on one zero, their energies agreed within 0.13 meV per atom in nine of ten, but about one magnetic run in fifty ended in another state."}, "notes": ["The hull is built from a list of measured and predicted phases of these elements, in the same method. Most of those were relaxed by a learned potential and then loosely by DFT, which in a few left the potential's cell as it was.", "The formation energy leaves out zero-point energy, which matters with so much hydrogen.", "The cohesive energy is relative to free atoms, and not to free molecules.", "An organic compound can lie far above the hull and still keep, since its bonds change only over high barriers.", "The groups are judged by their atoms' distances, and leave out bonds to metals.", "A label such as C1 counts that element's sites, in the structure's order.", "The formation energy is relative to graphite, H₂ molecules and N₂ molecules.", "Our list of phases has no other structure of this formula, so none was compared.", "In a crystal of molecules, the gap in r²SCAN+rVV10 was typically 35 to 45% narrower than by G₀W₀ in our tests."], "structure": {"cell": {"a": 11.378, "b": 9.349, "c": 3.579}, "sites": [["C", "4a", 0.0257, 0.1718, 0], ["C", "4a", 0.102, 0.3822, 0.2013], ["C", "4a", 0.2092, 0.3164, 0.2684], ["C", "4a", 0.2154, 0.1711, 0.1934], ["H", "4a", 0.0484, 0.8875, 0.3862], ["H", "4a", 0.0885, 0.4954, 0.2584], ["H", "4a", 0.2035, 0.6125, 0.7393], ["H", "4a", 0.2162, 0.8763, 0.8742], ["N", "4a", 0.0094, 0.3106, 0.0663], ["N", "4a", 0.1241, 0.0976, 0.0581]], "relaxed_in": "r²SCAN+rVV10", "before_relaxation": {"source": "a measured one from the Crystallography Open Database", "space_group": "Pna2_1", "cell": {"a": 11.682, "b": 9.492, "c": 3.79}, "sites": [["C", "4a", 0.0313, 0.1743, 0], ["C", "4a", 0.1018, 0.3806, 0.1745], ["C", "4a", 0.2062, 0.3208, 0.2346], ["C", "4a", 0.2147, 0.1797, 0.1669], ["H", "4a", 0.0305, 0.8777, 0.4166], ["H", "4a", 0.0932, 0.4764, 0.2185], ["H", "4a", 0.2156, 0.6352, 0.7066], ["H", "4a", 0.2319, 0.873, 0.8169], ["N", "4a", 0.0118, 0.3091, 0.0564], ["N", "4a", 0.1278, 0.1034, 0.0469]]}}, "values": {"formation_energy_eV_per_atom": 0.042, "energy_above_hull_meV_per_atom": 246, "cohesive_energy_eV_per_atom": 4.94, "band_gap_eV": 3.52, "gap_is_direct": false, "least_direct_gap_eV": 3.67, "density_g_per_cm3": 1.4, "volume_Å3_per_atom": 9.52, "magnetic_order": "none", "covalent_groups_of_non_metals_per_formula_unit": {"C4H4N2": 1}, "dimensions_of_bonding": 0, "is_polar": true, "nearest_neighbours_Å": {"C–H": 1.08, "C–N": 1.33}, "neighbours": {"C1": "1 H at 1.09 Å and 2 N at 1.33 Å (N–C–N 127°)", "C2 and C4": "1 H at 1.09 Å, 1 N at 1.34 Å and 1 C at 1.39 Å (N–C–C 122°)", "C3": "1 H at 1.08 Å and 2 C at 1.39 Å (C–C–C 116°)", "H1, H2, H3 and H4": "1 C at 1.08 to 1.09 Å", "N1 and N2": "2 C at 1.33 to 1.34 Å (116° apart)"}, "lowest_mixture_of_other_formulas": [{"formula": "NH3", "space_group": "P2_13", "share_of_atoms": 0.4, "formation_energy_eV_per_atom": -0.365, "structure_is_from": "the Materials Project"}, {"formula": "C", "share_of_atoms": 0.35}, {"formula": "C3H6N6", "space_group": "P2_1/c", "share_of_atoms": 0.25, "formation_energy_eV_per_atom": -0.23}], "energy_above_that_mixture_meV_per_atom": 246}, "measured": ["Measured at 250 K: a = 11.682 Å, b = 9.492 Å and c = 3.790 Å (Patyk et al., Crystal Growth & Design, 2015; COD 4516344). The relaxed volume is 9.4% smaller. In the measured cell, the relaxed fractional coordinates put every atom but H within 0.10 Å of its measured place, and every H within 0.30 Å. A measured place of H is often rough, above all where it was found with X-rays, which hardly see H and put it too near the atom that it is bonded to.", "Measured: volume 10.34 Å³/atom (200 K, diffraction).", "Measured: volume 10.45 Å³/atom (228 K, diffraction).", "Measured: volume 10.43 Å³/atom (225 K, diffraction)."], "notes_on_the_results": {"notes": ["DFT reaches this structure both by itself and after a learned potential has taken the relaxation's first steps. No distortion of lower symmetry was looked for, except any that an order of spins or orbitals brings, so the crystal may be unstable against one.", "Its volume ends 9% smaller than in the measured structure from which it began. The calculation leaves out thermal and zero-point expansion.", "The strongest bonds, judged by their lengths, form separate C₄H₄N₂ groups, and the shortest contact between those is H–N at 2.40 Å. Between atoms other than H it is C–N at 3.34 Å.", "The relaxed crystal is itself among the listed phases, and the Materials Project or the COD lists a sample in its space group.", "No moments survive from a start with parallel spins.", "The band gap is indirect, from a point near k = (0, 0.33, 0) to the zone-boundary point k = (0.5, 0.5, 0.5). The least direct gap lies at the zone-boundary point k = (0, 0.5, 0.5). Here k is in the reciprocal axes of the conventional cell."]}, "run_times": {"relaxation_and_ground_state": ["The learned potential PET-MAD, first guess at the structure, which DFT may not use (40 atoms): 12 s on 4 vCPUs (AMD EPYC).", "r²SCAN+rVV10 single point, 2 runs (40 atoms, 20 k-points, spin-polarised): 6 to 14 s each on 16 vCPUs.", "r²SCAN+rVV10 relaxation, 4 runs (40 atoms): from 6 s (20 k-points, 6 steps) to 18 s (16 k-points, 9 steps) on 16 vCPUs, summing to 40 s.", "r²SCAN+rVV10 single point with band energies, 3 runs (40 atoms, 32 k-points): from 4 s (bands at 7 k-points) to 41 s (bands at 68 k-points) on 16 vCPUs, summing to 61 s.", "Together these used 33 vCPU-minutes."]}}